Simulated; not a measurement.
{"formula": "La3Al2Sn4", "space_group": "C2/m", "property": "Bader charges", "method": {"name": "r²SCAN, with Bader's analysis of the density", "program": "our DFT code", "known_error": "In our tests on over 100 crystals, our DFT code's and VASP's mean charges of an element differed by 0.01 e in the median, and by about 0.3 e at most, in perchlorates, where our DFT code's match a calculation with all the electrons."}, "notes": ["Sites are numbered by element in the order of the structure's list, and are given only where an element's atoms differ by 0.05 e or more.", "A Bader charge is not an oxidation state: in a salt it's usually smaller, and in an alloy it also counts how the atoms share the space.", "Our own script averages the atoms' charges, and gives any maximum of the density on a bond between two like atoms of a non-metal or metalloid to those atoms.", "Electrons between the atoms, as in an electride, count as an atom's unless the density has a maximum there.", "The values leave out spin–orbit coupling."], "values": {"mean_charges_e": {"La": 1.35, "Al": 0.45, "Sn": -1.24}, "charges_of_unlike_sites_e": {"Sn1": -1.41, "Sn2": -1.06}, "mean_basin_volumes_Å3": {"La": 25.5, "Al": 18.8, "Sn": 35.3}}, "structure": {"cell": {"a": 12.235, "b": 4.598, "c": 9.241, "beta": 100.7}, "sites": [["La", "2a", 0, 0, 0], ["La", "4i", 0.331, 0, 0.334], ["Al", "4i", 0.3571, 0, 0.6874], ["Sn", "4i", 0.0375, 0, 0.3597], ["Sn", "4i", 0.3076, 0, 0.9597]], "relaxed_in": "r²SCAN", "starting_structure": "a calculated one from the Alexandria database"}, "ground_state": {"method": "r²SCAN", "program": "our DFT code", "energy_above_hull_meV_per_atom": 66, "magnetic_order": "none"}, "run_times": {"this_property": ["Our DFT code, r²SCAN single point with Bader charges (9 atoms, 384 k-points): 23 s on 16 vCPUs (Intel Xeon)."]}}